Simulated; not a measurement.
{"formula": "Ba2Al6O11", "space_group": "Pnnm", "property": "barrier to an ion's migration", "of": {"ion": "O", "charge": -2, "mechanism": "vacancy", "path": "the easiest"}, "method": {"name": "HSE06 in a supercell, on paths from nudged elastic bands in the learned potential PET-MAD", "program": "The DFT code, with UPET 0.3.1 and ASE 3.30 for the paths", "known_error": "In our tests on 21 barriers of charged defects in insulators, nearly all of them vacancies, HSE06 missed the measured one by 0.16 eV on average and was too low in 17, where r²SCAN missed by 0.13 eV."}, "notes": ["The barrier is the least energy, above the lowest form of one isolated vacancy, at which the hops that were found join into an endless path. The energy to make the vacancy, its binding to other defects, and zero-point motion are left out.", "The supercell has 152 atoms and repeats every 9.8 Å, with the crystal's lattice held. The vacancy is made by removing O²⁻, against a uniform background charge, so no polaron goes with it. The lattice is r²SCAN's, and HSE06's own could give another barrier. The potential has no notion of charge, so its own energies may be those of another charge.", "The potential's own figures and the hops' lengths come from structures that the learned potential PET-MAD relaxed and DFT didn't. The potential was trained on r²SCAN, and has no notion of charge.", "HSE06 samples the supercell's whole zone with one special k-point.", "Within one search, any second potential only recalculates the energies, with no atom moved, and its figures aren't given here.", "An element's sites are numbered in the order in which the structure lists them.", "The search follows a limited number of forms and hops, and can miss a lower path.", "Fixed settings of the search for hops, unless a run says otherwise: BFGS relaxes the defect's forms to 0.015 eV/Å or for 150 steps, whichever comes first. Each hop is first relaxed halfway along, in up to 5 of the roomiest ways past the atoms in between. Only hops that may bear on a barrier, and a few more, get a band, by one of those ways. Another way gets one only if its middle lies below that band's top, so a lower way can be missed. A band starts with 5 to 9 images between its ends, and has springs of 1 eV/Å² and the improved tangent. FIRE moves it to 0.3 eV/Å or for 25 steps, and then, with its top image climbing and looser limits for the others, to 0.04 eV/Å or for 80 steps. A band that passes a resting place is split there. A top image that hasn't settled is then moved on its own, by BFGS. A hop is given up if its ends relax to other places, if over 0.12 eV/Å is left on its top image, or if an atom jumps over 2.2 Å between images. In a larger cell BFGS relaxes each form and saddle to 0.01 eV/Å or for 110 steps, with a saddle kept from moving along its unstable mode, or along its band if none is found. It counts as lost there if its fastest atom's distance to one of its 4 nearest neighbours changes by over 0.3 Å. Any band still running 120 minutes into the search is stopped, and so is any relaxation at 180 minutes.", "Fixed settings of the denser bands in PET-MAD: up to 12 hops that still have no saddle, and may decide the easiest path or the barrier that was asked for, get such bands from two starts, and keep the lower. Those have 7 to 35 images between their ends, whatever number the run has set, and springs of 5 eV/Å². FIRE moves them whole for up to 250 steps, and only then do their top images climb, by BFGS. They are given up 220 minutes into the search, and in this potential the search's other two limits on time are 180 minutes longer than usual.", "Fixed settings of DFT's correction of a hop: it takes up to 10 quasi-Newton steps, which start from the potential's force constants and move no atom over 0.2 Å. They end once the next is predicted to change the energy by under 0.02 eV, or 0.06 after the last that is allowed, and that change is added. A saddle whose first forces reach 0.15 eV/Å (rms) is also tested by a step off it, if any step is left. HSE06 takes its own such steps after the semilocal functional's, from that one's geometry and force constants wherever it has settled the cell.", "The remaining notes are on the crystal's structure and ground state.", "The gap in r²SCAN is typically 20 to 30% too narrow, by our tests."], "caution": "Some of these results are doubtful; see the notes after them.", "structure": {"cell": {"a": 4.923, "b": 22.766, "c": 8.483}, "sites": [["Ba", "4g", 0.0305, 0.1558, 0], ["Ba", "4g", 0.3936, 0.6386, 0], ["Al", "2a", 0, 0, 0], ["Al", "2c", 0, 0.5, 0], ["Al", "4e", 0, 0, 0.3327], ["Al", "8h", 0.011, 0.4274, 0.3194], ["Al", "8h", 0.1129, 0.2869, 0.2039], ["O", "4g", 0.0649, 0.2953, 0], ["O", "4g", 0.3274, 0.4579, 0], ["O", "4g", 0.3338, 0.0565, 0], ["O", "8h", 0.011, 0.3501, 0.3058], ["O", "8h", 0.0365, 0.7792, 0.2644], ["O", "8h", 0.1519, 0.9538, 0.1626], ["O", "8h", 0.1763, 0.5461, 0.1601]], "relaxed_in": "r²SCAN", "starting_structure": "a guess, made by putting other elements into another crystal's structure, and relaxing or resizing it with learned potentials"}, "values": {"barrier_eV": 1.42, "path_crosses_the_crystal": "along a", "hops_calculated_in_DFT": [{"between": "the split form on O7/O7 and O7", "length_Å": 1.39, "saddle_above_the_lowest_form_eV": 1.14}, {"between": "O2 and O2", "length_Å": 2.56, "direction": "in the ab plane", "saddle_above_the_lowest_form_eV": 1.27}, {"between": "O2 and O7", "length_Å": 2.83, "saddle_above_the_lowest_form_eV": 1.42}, {"between": "O6 and O6", "length_Å": 2.76, "direction": "along c", "saddle_above_the_lowest_form_eV": 1.93}, {"between": "O2 and O6", "length_Å": 2.87, "direction": "along c", "saddle_above_the_lowest_form_eV": 2.13}, {"between": "O2 and O7", "length_Å": 2.54, "saddle_above_the_lowest_form_eV": 2.32}], "energy_above_the_lowest_form_eV": {"O2": 0.0, "O3": 0.39, "the split form on O7/O7": 0.8, "O7": 1.12, "O4": 1.67, "O6": 1.72, "O5": 2.33, "O1": 2.7}, "neighbours_of_the_moving_ion": {"at_the_limiting_saddle": "2 Al at 1.81 to 1.92 Å, 1 more Al at 2.63 Å and 1 Ba at 2.66 Å", "nearest_other_atom_there": "O at 2.42 Å", "nearest_Al_there_had_they_not_moved": "1.77 to 1.93 Å", "nearest_Al_when_it_is_on_its_lattice_site": "3 at 1.74 to 1.92 Å"}, "by_the_learned_potential_alone": {"barrier_without_size_correction_eV": null, "energies_along_the_limiting_hop_without_size_correction_eV": [0.0, 0.29, 0.6, 0.9, 1.15, 1.49, 1.09], "limiting_hop_bows_by_Å": 0.5}}, "ground_state": {"method": "r²SCAN", "program": "dft", "energy_above_hull_meV_per_atom": 0, "magnetic_order": "none"}, "notes_on_the_results": {"notes": ["As the potential relaxes it in this supercell, without DFT, the vacancy is lowest at O2. It is 0.51 eV higher at O5, 0.66 eV higher at O1, 0.66 eV higher at O3 and 0.68 eV higher at O4. As DFT relaxed O5, an atom moved 1.1 Å, so its energy may be another form's. As DFT relaxed O4, an atom moved 1.1 Å, so its energy may be another form's.", "The potential, which knows no charge, moves atoms of another element by over 0.7 Å, so DFT also started the charged vacancy without that move. From both starts DFT left those atoms in the same places, to within 0.6 Å, though these needn't be where the potential put them.", "The barrier isn't corrected for the strain between the defect and its periodic copies, which is often worth 0.1 eV. The potential's correction, from a cell of 304 atoms (9.8 Å), wasn't applied, since the potential misses HSE06's energy for a form or saddle here by over 0.2 eV. The potential's own barrier is about the same in both cells, at 1.49 and 1.50 eV.", "For comparison, r²SCAN by the DFT code puts the limiting saddle 1.41 eV above the same form of the vacancy, in the same supercell, where HSE06 has 1.42.", "On the vacancy as r²SCAN had relaxed it, HSE06 found forces of 0.04 eV/Å (rms), for which the change from relaxing, under 0.02 eV, was only estimated. On the saddle as r²SCAN had relaxed it, HSE06 found forces of 0.05 eV/Å (rms), and took 1 step, which moved atoms by up to 0.05 Å.", "Of 50 candidate hops, the potential has a finished band for 22. The search dropped 2 of the 50 beforehand, for lying over about 8 eV halfway or for sliding to another resting place. With no correction for the cell's size, it has the limiting hop's top at 1.49 eV. The lowest hops that this calculation left to the potential are one from O7 to O6, of 2.72 Å along ⟨212⟩, with its top at 1.88 eV; one from the split form on O7/O7 to O4, in which 2 atoms move together, by 2.82 and 1.39 Å, at 2.79 eV; one from O7 to O6, of 2.78 Å in the ac plane, at 3.02 eV. Those with no finished band include one from O3 to O6, of 2.77 Å, whose roughly relaxed middle lies at 2.88 eV.", "The potential's own barrier has no value, since the vacancy's forms shift against each other by 0.33 eV between supercells of 152 and 304 atoms. Taken as they stand, its energies give 1.49 eV in this supercell."]}, "run_times": {"this_property": ["HSE06 single point, 23 runs: from 20 s (76 atoms, 4 k-points) to 3.2 min (151 atoms, 1 k-point, charged cell) on 16 vCPUs (Intel Xeon), summing to 43 min.", "r²SCAN single point (76 atoms, 4 k-points): 19 s on 4 vCPUs (Intel Xeon).", "r²SCAN single point, 73 runs (151 atoms, 1 k-point, charged cell): 14 to 55 s each on 16 vCPUs (Intel Xeon), summing to 36 min.", "The learned potential PET-MAD, relaxations and nudged elastic bands for a vacancy's hops, then single points of the smaller cell in PET-OMat (151 atoms, at least 22 paths, minima and saddles relaxed again with 303 atoms): 99 min on 16 vCPUs (AMD EPYC).", "The learned potential PET-MAD, finite-difference Hessian to precondition DFT's steps, 15 runs (151 atoms): 2.6 to 5.2 min each on 4 vCPUs, summing to 68 min.", "Together these used 52 vCPU-hours."]}}